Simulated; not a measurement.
{"material": "P6₃/mmc Cd(0001) on Imma BaAg₂(011)", "family": "joints between two conductors", "design": {"substrate": "BaAg2", "film": "Cd", "fit": 1}, "method": "One abrupt interface between two stoichiometric slabs in vacuum, at 0 K, with the film strained to the substrate. Indices are on the axes of each space group's standard setting. Each crystal was relaxed beforehand in r²SCAN+rVV10 in VASP. The learned potential PET-MAD ranked its faces and endings, and with D3 chose the arrangement, and but for magnetic metals and some other magnets set the film's thinning and inner displacements and each slab's far face, which DFT holds as they are. r²SCAN+rVV10 in our DFT code (PAW, 480 eV, dipole correction) relaxed up to 6 Å on each side of the interface, and the same atoms of each slab alone, for up to three pairs of endings. The values are those of the pair with the highest work of separation less the cost of its two cuts, which is the potential's less what the bare slabs gain in DFT.", "check_against_measurements": {"summary": "The works were compared with published values for 30 pairs. The 6 pairs of solid elements, whose values rest on estimated surface energies, were 0.27 J/m² off (root mean square), but the 24 of a metal on a carbide, nitride or boride, mostly measured as liquid drops and then raised by 28% (the median by which the solid metals' calculated surface energies exceed their liquids' measured surface tensions), were 1.3 J/m² too high on average, and their differences hardly beat predicting none (1.15 against 1.26 J/m²). The work functions of 41 faces, nearly all of elements, were 0.31 eV off, and 0.11 eV too low on average. Works between other compounds, and the distance, are unchecked. About a fifth of the library was added after this comparison: most of its magnets, ordered alloys and semimetals, every crystal of over 24 atoms, and those with Pr, Nd or a noble gas.", "properties": {"work of separation": {"bar": "missed, with an error in a change of 1.18 J/m², against a bar of 0.45 and 1.44 for predicting no change", "least_change_taken_as_resolved": "1.45 J/m²"}, "contact potential": {"bar": "missed, with an error in a change of 0.41 eV, against a bar of 0.30 and 0.82 for predicting no change", "least_change_taken_as_resolved": "0.45 eV"}}}, "warnings": ["Nothing tests how far the two crystals would react in time, or whether this interface could be grown. Other faces, endings or oxygen contents can give very different values."], "caution": "Some of these results are doubtful; see the notes after them.", "substrate": {"formula": "BaAg2", "space_group": "Imma", "lattice_lengths_A": [4.95, 7.989, 8.359], "face": "(011)", "cells_in_the_ending": 1, "outer_planes_before_relaxing": "BaAg, Ag at 1.1 Å, Ag at 2.3 Å", "on_the_relaxed_bare_face": "each element's outermost atom lies at a depth of 0.0 Å for Ba and 0.4 Å for Ag", "bare_work_function_eV": 2.3}, "film": {"formula": "Cd", "space_group": "P6_3/mmc", "lattice_lengths_A": [2.981, 2.981, 5.549], "face": "(0001)", "cells_in_the_ending": 1, "outer_planes_before_relaxing": "Cd, Cd at 2.8 Å", "note": "The lattice lengths are the unstrained crystal's, and the bare levels the strained film's.", "bare_work_function_eV": 3.91}, "fit": "8 cells of Cd(0001) on 2 of BaAg₂(011), with [1-100] along [100], in 57.2 Å² and 64 atoms; the film is strained by −3.0% and −4.1% in the plane and +7.1% along its normal", "values": {"work_of_separation_J_per_m2": 1.17, "shortest_distance_across_A": 2.8, "contact_potential_eV": 1.62}, "standard_errors": {}, "definitions": {"work_of_separation_J_per_m2": "The energy to part the interface into two relaxed slabs, with the film still strained.", "shortest_distance_across_A": "The shortest distance between an atom of the substrate and one of the film.", "contact_potential_eV": "The film's work function less the substrate's, on the bare faces that join."}, "search": ["the learned potential PET-MAD, with D3's dispersion, relaxed 32 placings, and has a work of separation of 1.25 J/m² for this one", "BaAg₂ ends, before relaxing and in one cell of its face, in BaAg, Ag at 1.1 Å, Ag at 2.3 Å", "Cd ends, before relaxing and in one cell of its face, in Cd, Cd at 2.8 Å"], "other_endings": [], "bonding": "shortest distance across 2.80 Å (Cd–Ag, the film's atom first); contacts within 1.17 times their covalent radii and 0.7 Å of both atoms' shortest: Cd–Ag 10.5 per nm² at 2.80–3.09 Å, Cd–Ba 10.5 per nm² at 3.43–3.85 Å", "structure": {"cell_A": [[4.95, 0.0, 0.0], [0.0, 11.563, 0.0], [0.0, 0.0, 38.4]], "symbols": "Ba Ag Ag Ag Ag Ba Ba Ag Ag Ag Ag Ba Ba Ag Ag Ag Ag Ba Ba Ag Ag Ag Ag Ba Cd Cd Cd Cd Cd Cd Cd Cd Cd Cd Cd Cd Cd Cd Cd Cd Cd Cd Cd Cd Cd Cd Cd Cd Cd Cd Cd Cd Cd Cd Cd Cd Cd Cd Cd Cd Cd Cd Cd Cd", "substrate_atoms": 24, "positions_from_the_learned_potential_A": [[0.0, 2.18, 7.24], [0.0, 5.67, 7.68], [2.48, 4.56, 8.29], [2.48, 2.04, 9.6], [0.0, 0.98, 10.58], [4.95, 4.42, 10.7], [2.47, 1.92, 13.09], [2.47, 5.39, 13.2], [0.0, 4.26, 14.18], [4.94, 1.67, 15.45], [2.47, 0.68, 16.48], [2.47, 4.12, 16.6], [2.48, 7.97, 7.24], [2.48, 11.45, 7.68], [0.0, 10.34, 8.29], [0.0, 7.82, 9.6], [2.48, 6.76, 10.58], [2.47, 10.2, 10.7], [4.95, 7.69, 12.97], [4.94, 11.18, 13.12], [2.46, 10.15, 14.13], [2.47, 7.47, 15.35], [0.0, 6.38, 16.1], [4.93, 9.75, 16.32], [0.24, 3.12, 31.16], [1.06, 1.67, 28.19], [0.24, 3.12, 25.22], [1.08, 1.63, 22.32], [0.0, 3.67, 19.53], [0.24, 6.01, 31.16], [1.06, 4.56, 28.19], [0.24, 6.02, 25.22], [1.07, 4.59, 22.48], [4.92, 6.51, 18.89], [2.71, 4.57, 31.16], [3.54, 3.12, 28.19], [2.71, 4.57, 25.22], [3.55, 3.09, 22.37], [2.48, 5.26, 19.91], [0.24, 8.9, 31.16], [1.06, 7.46, 28.19], [0.24, 8.91, 25.22], [1.15, 7.47, 21.63], [4.84, 9.42, 19.75], [2.71, 7.46, 31.16], [3.54, 6.01, 28.19], [2.71, 7.46, 25.22], [3.6, 6.09, 22.53], [2.45, 7.87, 18.28], [0.24, 0.23, 31.16], [1.06, 10.35, 28.19], [0.24, 0.23, 25.22], [1.14, 10.36, 22.43], [4.93, 1.05, 18.27], [2.71, 10.35, 31.16], [3.54, 8.9, 28.19], [2.71, 10.35, 25.22], [3.57, 8.92, 22.5], [2.37, 10.76, 18.93], [2.71, 1.68, 31.16], [3.54, 0.23, 28.19], [2.71, 1.68, 25.22], [3.63, 0.17, 21.54], [2.46, 2.11, 19.58]], "relaxed_positions_A": [[0.0, 2.18, 7.24], [0.0, 5.67, 7.68], [2.48, 4.56, 8.29], [2.48, 2.04, 9.6], [0.0, 0.98, 10.58], [4.95, 4.42, 10.7], [2.47, 1.92, 13.09], [2.47, 5.39, 13.2], [0.0, 4.27, 14.2], [4.95, 1.68, 15.47], [2.48, 0.68, 16.48], [2.49, 4.12, 16.63], [2.48, 7.97, 7.24], [2.48, 11.45, 7.68], [0.0, 10.34, 8.29], [0.0, 7.82, 9.6], [2.48, 6.76, 10.58], [2.47, 10.2, 10.7], [4.95, 7.7, 12.97], [4.95, 11.17, 13.13], [2.47, 10.15, 14.14], [2.48, 7.48, 15.37], [0.01, 6.38, 16.09], [4.94, 9.72, 16.34], [0.24, 3.21, 31.17], [1.06, 1.77, 28.2], [0.24, 3.22, 25.23], [1.05, 1.68, 22.31], [0.01, 3.64, 19.54], [0.24, 6.11, 31.17], [1.06, 4.66, 28.2], [0.24, 6.11, 25.23], [1.05, 4.63, 22.49], [4.94, 6.48, 18.89], [2.71, 4.66, 31.17], [3.54, 3.21, 28.2], [2.71, 4.66, 25.23], [3.53, 3.13, 22.34], [2.49, 5.24, 19.91], [0.24, 9.0, 31.17], [1.06, 7.55, 28.2], [0.24, 9.0, 25.23], [1.11, 7.49, 21.72], [4.87, 9.41, 19.75], [2.71, 7.55, 31.17], [3.54, 6.1, 28.2], [2.71, 7.55, 25.23], [3.58, 6.13, 22.52], [2.47, 7.87, 18.29], [0.24, 0.32, 31.17], [1.06, 10.44, 28.2], [0.24, 0.33, 25.23], [1.1, 10.41, 22.41], [4.94, 1.02, 18.28], [2.71, 10.44, 31.17], [3.54, 8.99, 28.2], [2.71, 10.44, 25.23], [3.54, 8.97, 22.49], [2.4, 10.75, 18.95], [2.71, 1.77, 31.17], [3.54, 0.32, 28.2], [2.71, 1.77, 25.23], [3.59, 0.21, 21.57], [2.47, 2.08, 19.56]], "largest_force_eV_per_A": 0.022}, "notes_on_the_results": {"warnings": ["The joined cell has rearranged, moving an atom of Cd in Cd by 1.3 Å, and another search could end elsewhere."]}, "run_times": ["structure search with the learned potential PET-MAD and D3 (64 atoms): 105 s on 16 vCPUs (AMD EPYC).", "r²SCAN+rVV10 relaxation of a slab in our DFT code, 2 runs (40 to 64 atoms): 53 to 168 s each on 16 vCPUs (AMD EPYC).", "r²SCAN+rVV10 single point of a slab in our DFT code, 2 runs (40 to 64 atoms): 57 to 152 s each on 16 vCPUs (AMD EPYC).", "r²SCAN+rVV10 relaxation of a slab in our DFT code (24 atoms): 32 s on 16 vCPUs (AMD EPYC).", "r²SCAN+rVV10 single point of a slab in our DFT code (24 atoms): 100 s on 16 vCPUs (AMD EPYC)."]}